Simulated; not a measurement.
{"subject": "Segregation of B as an interstitial to the metastable form of the coincidence interface of C54 TiSi2(001) with N-terminated TiN(111)", "series": ["Guests as interstitials at the metastable form of the coincidence interface of C54 TiSi2(001) with N-terminated TiN(111), in which the guest changes", "B as an interstitial at the interfaces of TiSi2 (C54), in which the other material or the faces that meet changes"], "method": "Plane-wave PAW r²SCAN, at a cutoff of 510 eV, with no spin–orbit coupling, zero-point energy or entropy. The periodic cell has 253 sites and one guest for every 1.38 nm² of the interface, 12.6 Å from its images. Its size is fixed, and its second interface, whose atoms are held, is 11.9 Å away across the TiSi2. The learned potential PET-MAD proposed forms at the interface from 66 starts. r²SCAN relaxed 6 of those forms, mostly the likeliest to be lowest. The perfect crystal, in a cell of 96 sites, was searched likewise. The potential also started the guest on the host's sites, with that atom pushed into a hole or onto the face, and in further holes. Forms that DFT found lower from those are included. Throughout, the perfect crystal included, the guest is an added atom. It may prefer another sort of site, which isn't compared here. A guest beside a vacancy wasn't tried, and a large one may lie lower there. Nor was it tried on the sites of the TiN or inside that, where it may lie lower. Relaxations ran to 0.015 eV/Å, looser than the program's default, on 4 k-points with a Gaussian smearing of 0.25 eV. Each energy is a single point on 21 k-points, at a smearing of 0.15 eV, with a search for lower electronic states, extrapolated to no smearing. In those the program solves a few k-points and interpolates to the rest, which isn't its default, and the search's trials take a coarser mesh. The other cells' meshes are about as dense. The other methods are such single points on r²SCAN's lowest structures, scaled to their own volume of TiSi2: PBEsol (480 eV, lengths × 0.996) and RPBE (480 eV, lengths × 1.0114). Neighbours are an element's atoms up to 1.25 times as far as its nearest. A segregation energy is a form's energy less that of the guest's lowest form in the perfect crystal, so a negative one means that the interface binds it. Whether the guest would dissolve or precipitate isn't tested.", "known_errors": "In our tests on 6 cases at interfaces, twice the area moved the lowest segregation energy by 0.04 eV on average (8% of the mean size, and at most 0.11 eV), and the change in the work of separation by 0.07 eV on average (8% of the mean size, and at most 0.18 eV). Harder searches on other potentials found a form over 0.05 eV lower, in the bulk or at the interface, in none of 20 random cases, and on the faces in 4 of 20. None of those tests had a compound wire or SiO2. An added guest in a conducting compound has many forms. ", "lab_check": "Too few measurements could be compared to pass or fail our segregation energies at interfaces. Against the only one, a loosely measured enthalpy at Al's interface with Al₂O₃, r²SCAN bound the guest too weakly, by 57% of the measured size.", "clean_interface": {"method": "r²SCAN", "surface_cells_of_wire_and_partner": [7, 19], "angle_between_their_shortest_lattice_vectors_deg": 4.2, "wire_strain_percent": 0, "partner_principal_strains_percent": [-3.1, -3.6], "wire_thickness_A": 11.9, "partner_thickness_A": 9.1, "wire_atoms_in_a_full_layer": 21, "wire_atoms_added_at_the_interface": -6, "wires_outer_layers": [{"atoms": 15, "spacing_from_the_partners_first_layer_A": 1.22}], "pairs_across_the_interface": {"Si-N": {"shortest_A": 1.71, "within_2.18_A": {"pairs_per_nm2": 15.3, "mean_A": 1.82}}, "Si-Ti": {"shortest_A": 2.61, "within_3.25_A": {"pairs_per_nm2": 13.1, "mean_A": 2.88}}, "Ti-N": {"shortest_A": 1.96, "within_2.77_A": {"pairs_per_nm2": 10.9, "mean_A": 2.06}}, "Ti-Ti": {"shortest_A": 2.81, "within_3.84_A": {"pairs_per_nm2": 10.9, "mean_A": 2.97}}}, "work_of_separation_J_m2": 3.77, "parted_face": "The faces keep the interface's own arrangement or number of atoms, so they aren't both perfect.", "work_of_adhesion_against_a_perfect_face_J_m2": 3.34, "work_of_parting_one_layer_within_the_wire_J_m2": 2.65, "found_by": "learned potentials' searches over translations and the number of the wire's formula units, with the lowest forms relaxed in r²SCAN. The orientation and termination were chosen, and the interface was kept sharp.", "antisites": "The clean interface already has Ti near a site of the crystal's Si (0.5 Å from the plane). Sites here are named by their atoms in the clean cell. So a guest or vacancy in such an atom's place is really on the other sublattice, and its binding includes that antisite's removal, while the other element in its place restores the crystal's order."}, "doubts": ["Some of these results are doubtful; see the notes after them."], "in_the_perfect_crystal": [{"form": "interstitial", "r²SCAN": {"nearest_site_of_the_clean_cell_A": 1.68, "guest_to_neighbours_A": {"Si": [2.0, 2.0, 2.03, 2.03], "Ti": [2.49, 2.49, 2.62, 2.62, 3.06]}, "guest_Voronoi_volume_A3": 9.4, "largest_move_of_the_host_A": 0.32, "guest_Bader_charge_e": -2.35}}], "at_the_interface": [{"form": "interstitial, 1.7 Å from the plane", "such_places_per_nm2": 0.73, "r²SCAN": {"nearest_site_of_the_clean_cell_A": 1.7, "guest_to_neighbours_A": {"Si": [1.93, 1.97, 1.98], "Ti": [2.48, 2.61, 2.77, 2.81]}, "guest_Voronoi_volume_A3": 10.7, "largest_move_of_the_host_A": 0.28, "guest_Bader_charge_e": -2.25, "segregation_energy_eV": -1.12}}, {"form": "interstitial, 0.6 Å from the plane", "such_places_per_nm2": 0.73, "r²SCAN": {"nearest_site_of_the_clean_cell_A": 1.35, "guest_to_neighbours_A": {"N": [1.38]}, "guest_Voronoi_volume_A3": 12.2, "largest_move_of_the_host_A": 1.13, "guest_Bader_charge_e": 0.35, "segregation_energy_eV": -0.57}}, {"form": "interstitial, 1.8 Å from the plane", "such_places_per_nm2": 0.73, "r²SCAN": {"nearest_site_of_the_clean_cell_A": 1.47, "guest_to_neighbours_A": {"Si": [1.92, 1.97, 1.99, 2.07, 2.27], "Ti": [2.37, 2.65]}, "guest_Voronoi_volume_A3": 9.2, "largest_move_of_the_host_A": 0.55, "guest_Bader_charge_e": -2.62, "segregation_energy_eV": -0.37}}, {"form": "interstitial, 3.7 Å from the plane", "such_places_per_nm2": 0.73, "r²SCAN": {"nearest_site_of_the_clean_cell_A": 1.63, "guest_to_neighbours_A": {"Si": [1.99, 2.01, 2.07, 2.08], "Ti": [2.46, 2.49, 2.58, 2.59]}, "guest_Voronoi_volume_A3": 9.4, "largest_move_of_the_host_A": 0.44, "guest_Bader_charge_e": -2.26, "segregation_energy_eV": -0.3}}, {"form": "interstitial, 1.7 Å from the plane", "such_places_per_nm2": 0.73, "r²SCAN": {"nearest_site_of_the_clean_cell_A": 1.48, "guest_to_neighbours_A": {"Si": [1.93, 1.99, 2.1], "Ti": [2.35, 2.41, 2.77]}, "guest_Voronoi_volume_A3": 11.7, "largest_move_of_the_host_A": 0.47, "guest_Bader_charge_e": -2.01, "segregation_energy_eV": -0.29}}, {"form": "interstitial, 1.9 Å from the plane", "such_places_per_nm2": 0.73, "r²SCAN": {"nearest_site_of_the_clean_cell_A": 1.56, "guest_to_neighbours_A": {"Si": [1.93, 1.98, 2.01], "Ti": [2.2, 2.44, 2.59]}, "guest_Voronoi_volume_A3": 10.3, "largest_move_of_the_host_A": 0.67, "guest_Bader_charge_e": -2.28, "segregation_energy_eV": -0.26}}], "lowest_form": {"segregation_energy_eV": {"r²SCAN": -1.12, "PBEsol": -0.94, "RPBE": -1.0}, "agreement": "The methods agree on the sign. In r²SCAN, PBEsol and RPBE the interface binds the guest. They span 0.18 eV, or 16% of the largest."}, "cohesion": {"method": "The cell is parted between its two materials by 13 Å of vacuum, with a dipole correction, and relaxed. The change in the work of separation is the guest's energy on the faces less that in its lowest form at the interface (Rice and Wang's measure), so a positive one strengthens it and a negative one embrittles it. This is ideal brittle parting, with no plasticity, and it matters only as far as the guest gathers there. r²SCAN relaxed 14 of the potential's forms on the faces. The two materials stay joined at the cell's second interface.", "lab_check": "This sort missed its lab check, of the sign of a guest's effect on adhesion. With the guest in the lowest form that counted on either face, r²SCAN (in some cases r²SCAN+rVV10) had the right sign in 12 of 13 cases where it lowers a measured adhesion, and in 6 of 11 where it raises one (3 of 11 before we found values on oxides' faces unsound, and stopped counting them). With the guest kept on the wire's face those were 9 of 13 and 9 of 11. Most of the measurements are loose, and a bare face can be far more reactive than a real one.", "doubts": ["Some of these results are doubtful; see the notes after them."], "with_the_guest_on_the_face_of_the_wire": {"form": "added, 3.9 Å beneath the outermost plane of the face of TiSi2", "r²SCAN": {"guest_to_neighbours_A": {"Si": [2.0, 2.03, 2.04], "Ti": [2.39, 2.5, 2.5, 2.5, 2.68]}, "guest_Voronoi_volume_A3": 10.3, "largest_move_of_the_host_A": 1.97, "guest_Bader_charge_e": -2.21, "change_in_work_function_eV": -0.02, "segregation_energy_eV": -1.45}, "change_in_work_of_separation_eV_per_guest": {"r²SCAN": -0.33, "PBEsol": -0.51, "RPBE": -0.28}, "at_this_coverage": {"r²SCAN": {"J_m2": -0.04, "percent_of_the_clean_work": -1.0}}, "agreement": "The methods agree on the sign. In r²SCAN, PBEsol and RPBE it lowers the work of this parting, which isn't the easiest. They span 0.23 eV, or 45% of the largest."}, "with_the_guest_on_the_face_of_the_other_material": {"form": "added, 0.3 Å beyond the outermost plane of the face of TiN", "r²SCAN": {"guest_to_neighbours_A": {"N": [1.48, 1.48, 1.48]}, "largest_move_of_the_host_A": 0.28, "guest_Bader_charge_e": 2.21, "change_in_work_function_eV": -0.62, "segregation_energy_eV": -3.36}, "change_in_work_of_separation_eV_per_guest": {"r²SCAN": -2.24, "PBEsol": -2.9, "RPBE": -2.18}, "at_this_coverage": {"r²SCAN": {"J_m2": -0.26, "percent_of_the_clean_work": -6.9}}, "agreement": "The methods agree on the sign. In r²SCAN, PBEsol and RPBE it lowers the work of separation of the interface. They span 0.72 eV, or 25% of the largest."}, "notes_on_the_results": {"doubts": ["Relaxed again without the guest, the host of the form on the TiSi2 ends in another form, 0.69 eV below the clean parted cell in r²SCAN. The guest's energies there count from that host. If it takes that form only once the guest has gone, they're too high by as much.", "A form that counts on the faces moves three or more of the host's atoms by over 0.6 Å in this narrow cell, so its energy may depend on the coverage. ", "In r²SCAN and RPBE, on the faces, the cell without the guest is magnetic, which may be an artefact.", "The clean TiSi2 parts more easily within itself, so this isn't where the joint would break, and its own atoms may also gain by staying on the other face.", "So its faces are metastable, and the value of a guest that disturbs them is unsure by up to about 1.8 eV."]}}, "structure": {"about": "The lowest form at the interface, relaxed in r²SCAN, in Å, from the guest outwards. The interface is normal to z.", "cell": [[11.873, 4.132, 0.0], [2.315, 12.397, 0.0], [0.235, 0.012, 21.025]], "atoms": "B 0.00 0.00 0.00; Si -0.47 -1.35 1.30; Si -1.43 0.71 -1.16; Si 1.39 -0.78 -1.18; Ti 1.15 1.97 -0.98; Ti -1.15 -2.07 -1.09; Si 1.24 1.84 1.51; N -0.16 1.16 2.50; Ti -1.54 1.94 1.24; Ti 2.43 -0.71 1.21; N 0.96 -1.52 2.38; N -1.76 -1.30 2.46; Si 1.17 0.65 -3.19; Si -1.12 -0.66 -3.26; N 2.51 0.90 2.42; Si 3.48 0.67 -0.95; Si -3.52 -0.71 -1.02; Si -1.15 3.44 -0.96; Si -0.25 -3.78 0.68; Ti 1.07 0.14 3.73; Si 1.43 -3.46 -1.03; Ti -1.75 0.37 3.58; Ti -1.17 2.06 -3.25; Ti 1.20 -2.11 -3.23; N -3.16 1.37 2.35; Ti -3.58 2.08 -1.09; Ti 3.65 -2.11 -1.02; Ti -0.45 -2.29 3.71; N 1.39 3.39 2.45; N -1.48 3.64 2.38; Ti -0.13 2.83 3.66; N -0.51 -3.94 2.40; Si -4.14 -2.25 0.89; Si 1.25 3.40 -3.17; N 3.82 -1.85 2.36; Si -3.56 0.66 -3.25; Si -1.19 -3.45 -3.24; Si 3.67 -0.68 -3.17; Si 1.22 4.65 -0.98; N -0.37 -0.59 4.91; Ti 2.33 -2.50 3.64; Si -1.37 -4.75 -1.10; Si -3.50 -3.45 -1.21; Si -4.40 2.24 1.28; Si 3.72 -3.33 1.31; Si 3.75 3.42 -0.99; Ti 2.78 4.19 1.23; Ti 3.62 2.04 -3.17; Si 5.15 0.59 0.71; Ti -3.53 -2.05 -3.29; Ti -3.33 -2.03 3.52; Ti 2.84 2.50 3.64; Ti 3.96 -0.13 3.56; N -4.71 -1.18 2.26; N 2.43 -4.24 2.25; N 1.28 1.81 4.91; Ti -2.62 4.58 1.10; N -1.62 2.03 4.86; Si 0.07 1.35 -5.37; N 2.50 -0.84 4.87; Si 0.00 -1.42 -5.39; Ti -2.99 2.99 3.67; N -3.70 -3.72 1.96; Ti -4.55 0.51 3.55; N -3.23 -0.39 4.81; Ti 2.41 0.00 -5.31; N 4.23 3.28 2.35; Si -1.23 4.75 -3.18; Si -3.50 3.45 -3.22; Si 1.27 -4.82 -3.12; Ti -2.35 -0.04 -5.40; Si 3.60 -3.51 -3.14; N 0.91 -3.23 4.90; N 5.42 0.57 2.42; N -1.99 -3.01 4.81; Ti 0.80 -4.89 3.61; Ti -2.04 -4.64 3.52; Ti -0.23 1.08 6.13; N -4.44 3.91 2.11; Ti -5.84 -2.11 -1.16; Si 2.35 2.73 -5.30; Si 2.49 -2.77 -5.25; Ti 1.04 -1.55 6.17; Ti 1.56 5.14 3.58; Ti -1.86 -1.33 6.05; Si -2.40 2.73 -5.35; Si -2.29 -2.75 -5.42; N 4.15 1.54 4.86; N 0.04 4.44 4.87; Si -1.91 -6.34 0.74; Ti 0.01 4.10 -5.31; Si 3.58 4.76 -3.13; Ti 0.07 -4.16 -5.30; Ti 2.67 0.83 6.14; Si -4.27 -5.15 1.01; Si -3.48 -4.81 -3.27; Ti 5.68 3.73 1.07; Ti -3.13 1.32 6.07; N -4.49 2.21 4.84; Ti 5.60 2.28 3.54; Ti 1.20 6.16 -3.13; N 3.80 -3.43 4.85; N 2.92 4.19 4.86; N 3.14 5.88 2.38; N -2.13 -6.32 2.43; Ti 1.42 3.47 6.11; Ti 3.56 6.19 -0.99; Ti -3.54 -6.20 -1.12; Ti -0.59 -3.92 6.09; Si -4.72 1.34 -5.36; N -2.88 4.65 4.83; N 5.38 -1.05 4.82; Si 4.76 -1.39 -5.35; Ti -1.50 3.69 6.13; Si 4.83 1.36 -5.36; Si -4.77 -1.39 -5.43; N -4.85 -2.79 4.78; N -0.70 -5.59 4.82; N 1.14 0.14 7.38; Ti 3.91 -1.80 6.12; N -1.74 0.36 7.31; Ti 4.42 4.88 3.67; Ti 0.02 -0.04 -7.57; Ti -5.01 -4.45 3.57; Si -5.92 -3.49 -3.26; Si -5.78 -4.85 -1.00; Si 6.01 3.45 -3.26; N -0.50 -2.25 7.37; Ti 2.30 -4.15 6.11; Ti -4.75 -1.14 6.02; Si 6.03 4.78 -1.17; Si 2.36 -1.48 -7.30; N -0.10 2.75 7.35; Si -2.34 1.41 -7.43; Ti -3.47 -3.73 6.06; Si -0.05 2.71 -7.45; Si 2.42 1.43 -7.45; Si 0.05 -2.82 -7.47; Si 2.42 5.49 -5.29; N -3.58 -5.38 4.78; Si -2.32 -5.56 -5.33; Si 4.48 6.58 1.35; Si -2.37 -1.44 -7.59; Ti 4.28 3.23 6.12; N 2.41 -2.49 7.40; Ti 5.53 0.61 6.06; Ti -4.75 4.13 -5.30; Ti 4.74 4.08 -5.34; N -5.02 -6.12 2.30; N -3.35 -2.07 7.27; Ti -4.70 -4.13 -5.41; N 2.79 2.50 7.37; N 4.03 -0.11 7.36; Ti -4.37 3.91 6.11; N -3.01 2.97 7.35; N 5.93 5.71 2.12; N 5.79 3.95 4.82; Ti -0.38 -0.56 8.62; N -4.61 0.56 7.30; Ti -3.66 -7.08 3.58; Ti 2.48 -4.16 -7.35; N 0.80 -4.85 7.35; Ti 2.38 4.10 -7.51; Ti 1.28 1.82 8.61; Ti -2.38 4.15 -7.51; N -2.10 -4.66 7.31; Ti -4.68 0.01 -7.62; Ti -2.34 -4.18 -7.55; Ti 4.75 -0.05 -7.60; Ti -1.63 2.04 8.58; Ti 3.03 5.87 6.09; Ti -2.21 -6.32 6.05; Ti 2.50 -0.80 8.66; N 1.52 5.14 7.33; Ti -3.24 -0.39 8.49; Ti -5.88 -6.19 -3.21; Ti 5.97 6.20 -3.19; Si -4.72 2.74 -7.40; Ti 0.88 -3.20 8.62; Si 0.08 5.52 -7.43; Si 4.72 2.67 -7.51; Si 0.02 -5.59 -7.40; Si -4.71 -2.67 -7.53; Si 4.87 -2.78 -7.43; Ti -1.99 -3.00 8.59; N 4.52 6.59 4.85; N 5.66 2.27 7.34; Si 5.92 7.53 -0.90; Ti 0.01 4.42 8.55; Si 1.20 -1.18 -9.54; Si -1.15 0.94 -9.59; Ti 4.18 1.56 8.65; Si -5.97 -7.64 -1.16; Si 4.71 6.82 -5.27; N 4.40 4.90 7.33; Si -4.64 -6.86 -5.35; N -0.21 1.11 9.80; N -4.96 -4.47 7.29; N 0.91 -1.47 9.79; Ti 1.12 2.03 -9.67; Ti -4.50 2.21 8.61; Ti -5.08 -6.13 6.05; Ti 2.93 4.19 8.61; Si 3.05 0.37 -9.54; Ti 3.74 -3.42 8.66; N -1.97 -1.25 9.81; Ti -6.60 -6.79 3.55; Ti -1.08 -2.23 -9.82; Ti 5.39 -1.03 8.55; Ti -2.87 4.63 8.59; Ti 6.02 7.32 3.70; Ti 5.89 5.64 6.09; Ti -4.81 -2.81 8.52; N -3.12 1.25 9.63; Ti -0.71 -5.59 8.56; Si 1.40 -3.58 -9.50; Si -1.21 3.44 -9.58; N 2.68 0.95 9.91; Ti 3.55 -2.10 -9.46; Si 4.82 5.55 -7.38; Si -4.72 -5.53 -7.50; Ti -3.53 2.06 -9.63; N -1.49 3.69 9.75; Si -3.54 -0.89 -9.93; N 1.40 3.56 9.87; N 3.94 -1.77 9.67; N -0.66 -3.93 9.86; Ti -3.57 -5.38 8.55; Si -3.62 -3.42 -9.59; Si 1.13 4.66 -9.68; Si -1.02 -4.89 -9.60; N -3.71 -7.05 7.33; N -4.63 -1.13 9.74; Si 3.80 3.71 -9.53; N 2.17 -4.20 9.90; N -3.47 -3.76 9.71; Ti 5.78 3.93 8.56; N 4.34 3.17 9.85; N 5.65 0.55 9.82; N 3.00 5.84 9.65; Ti 4.49 6.57 8.59; Ti -6.00 -2.03 -9.85; N -2.20 -6.31 9.64; N -4.39 3.87 10.26; N 6.00 7.31 7.36; Ti -3.41 -6.24 -9.66; N -6.58 -6.85 7.37; Ti 3.59 6.27 -9.61; Si 5.87 5.13 -9.61; Si -6.03 -4.72 -9.84; N 5.88 5.55 9.69; N -5.11 -6.14 10.23; Si 6.03 7.52 -9.40; Si -5.90 -7.50 -9.63"}, "notes_on_the_results": {"doubts": ["The clean interface is only metastable. "]}, "run_times": ["relaxations with the learned potential PET-MAD, which propose the guest's sites, 4 runs (96 to 253 atoms): 104 to 1,091 s each on 16 vCPUs (AMD EPYC).", "r²SCAN relaxation, 2 runs (96 to 97 atoms): 71 to 91 s each on 8 vCPUs (AMD EPYC).", "r²SCAN single point, with a search for lower electronic states, in the DFT code, 2 runs (96 to 97 atoms): 318 to 448 s each on 8 vCPUs (AMD EPYC, Intel Xeon).", "PBEsol stresses of the perfect crystal, for its lattice, in the DFT code (6 atoms): 76 s on 16 vCPUs (AMD EPYC).", "PBEsol single point, with a search for lower electronic states, in the DFT code, 2 runs (96 to 97 atoms): 155 to 182 s each on 8 vCPUs (AMD EPYC).", "RPBE stresses of the perfect crystal, for its lattice, in the DFT code (6 atoms): 59 s on 16 vCPUs (AMD EPYC).", "RPBE single point, with a search for lower electronic states, in the DFT code, 2 runs (96 to 97 atoms): 148 to 215 s each on 8 vCPUs (AMD EPYC).", "r²SCAN relaxation, 2 runs (253 atoms): 16 to 58 s each on one H200.", "r²SCAN relaxation, 11 runs (253 to 254 atoms): 420 to 1,602 s each on 16 vCPUs (AMD EPYC, AMD EPYC 9755, Intel Xeon).", "r²SCAN single point, with a search for lower electronic states, in the DFT code, 7 runs (253 to 254 atoms): 701 to 3,237 s each on 32 vCPUs (AMD EPYC, Intel Xeon).", "PBEsol single point, with a search for lower electronic states, in the DFT code (254 atoms): 779 s on 32 vCPUs (Intel Xeon).", "PBEsol single point, with a search for lower electronic states, in the DFT code, 2 runs (253 atoms): 36 to 53 s each on one H200.", "RPBE single point, with a search for lower electronic states, in the DFT code (254 atoms): 1,492 s on 32 vCPUs (Intel Xeon).", "RPBE single point, with a search for lower electronic states, in the DFT code, 2 runs (253 atoms): 35 to 61 s each on one H200.", "r²SCAN relaxation, 3 runs (254 atoms): 917 to 5,471 s each on 32 vCPUs (AMD EPYC, Intel Xeon).", "r²SCAN relaxation, 28 runs (253 to 254 atoms): 53 to 219 s each on one H100.", "r²SCAN single point, with a search for lower electronic states, in the DFT code (253 atoms): 93 s on one H200.", "r²SCAN single point, with a search for lower electronic states, in the DFT code, 5 runs (253 to 254 atoms): 85 to 122 s each on one H100.", "PBEsol single point, with a search for lower electronic states, in the DFT code, 5 runs (253 to 254 atoms): 56 to 67 s each on one H100.", "RPBE single point, with a search for lower electronic states, in the DFT code, 5 runs (253 to 254 atoms): 57 to 68 s each on one H100."]}